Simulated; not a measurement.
{"formula": "La2Co2SnC", "space_group": "Immm", "property": "magnetocrystalline anisotropy and orbital moments", "method": {"name": "r²SCAN with spin–orbit coupling, in the projected form, by second variation, summed by tetrahedra", "program": "dft", "known_error": "On 20 ferromagnetic metals in our tests, given their measured structures and orders, it had the measured easy direction for 16 and the anisotropy constant within a factor of two for 10, but another order can reverse its sign. r²SCAN has no unique form for spins that can tilt. On 60 random magnets with small cells, in the DFT code but with smearing, older PAW data and coarser k-meshes, the spin–orbit part in its multicollinear form, which we trust less, differed from the projected form's by a median of 21%, and had the other sign for 6. In the projected form, second variation came within 10% of self-consistent runs for 56 of the 58 of those that had both."}, "notes": ["The anisotropy is for 0 K, and includes the dipolar energy. We haven't tested the orbital moments against measurements.", "The remaining notes are on the crystal's structure and ground state.", "r²SCAN puts the magnetic metals Cr, Fe and Co too low in energy beside many of their compounds, so one that has been made can seem unstable, most of all where that element is among its competing phases.", "r²SCAN can give a metal moments that are too large, or that the real one lacks, and can choose the wrong order."], "structure": {"cell": {"a": 4.379, "b": 6.179, "c": 8.98}, "sites": [["La", "4i", 0, 0, 0.3096], ["Co", "4g", 0, 0.2169, 0], ["Sn", "2b", 0, 0.5, 0.5], ["C", "2d", 0.5, 0, 0.5]], "relaxed_in": "r²SCAN", "starting_structure": "a calculated one, made by putting other elements into a structure from the Materials Project or the Crystallography Open Database and relaxing it with the learned potential PET-OMat"}, "values": {"anisotropy_constant_MJ_per_m3": 0.46, "anisotropy_energy_meV_per_magnetic_atom": 0.17, "easy_axis": "b", "hard_axis": "c", "direction_is_clear_of_the_k_point_error": true, "orbital_moments_μB": {"spins along b": {"La": -0.006, "Co": 0.069, "Sn": 0.001}, "spins along a": {"La": -0.007, "Co": 0.064, "Sn": 0.003}}}, "ground_state": {"method": "r²SCAN", "program": "dft", "energy_above_hull_meV_per_atom": 108, "magnetic_order": "antiferromagnetic"}, "notes_on_the_results": {"notes": ["In the calculated order, spins are parallel out to 2.68 Å, and opposed in all of the Co–Co pairs at 3.50 Å and in none at 4.38 Å. The real crystal's pattern can be another.", "Spin–orbit coupling is added to the collinear state by second variation. In r²SCAN the spin moments within atomic spheres are Co ±0.89 μB.", "The easiest direction is b. Spins along a cost 0.175 meV per magnetic atom more, and along c, the hardest, 0.396. The barrier between the first two is K = 0.46 MJ/m³, to within about 0.02 from the k-points and how they are summed. The order has less symmetry than the crystal, and this is for the domain whose spins are reversed by the shortest step along [1 1 −1] and kept by that along [111].", "In meV per magnetic atom, the energy along a less that along b is made of +0.163 from spin–orbit coupling in second variation with smearing, +0.013 from removing the smearing and −0.002 from the dipolar fields between the atoms (without a sample's shape). Half the change in each element's spin–orbit energy is La +0.052, Co +0.111, Sn +0.004, C −0.002. That splits what two elements cause together equally between them, and would add up to the first part if second order were exact.", "Orbital moments are means over a site's atoms, projected on orthogonalised (Löwdin) atomic orbitals, in second variation, and positive where parallel to the atom's spin.", "The dipolar part is summed over the spin density of the run without spin–orbit coupling. It leaves out each atom's field on itself, taking an atom to be all the points that lie nearest to it. With touching spheres as the atoms, it would be −0.003 meV per magnetic atom, in place of −0.002.", "In its projected form, r²SCAN sees the spin density only along the direction that is being tested, so a tilt of the spins away from that direction has no exchange field.", "The finest k-mesh has 1,512 points. The directions' energies are summed on it by tetrahedra, which have no smearing but converge more slowly with the k-mesh. The density, the spin and orbital moments and the elements' shares have a Gaussian smearing of 0.1 eV. The PAW data and the cutoff, of 561 eV, are the defaults of the DFT code."]}, "run_times": {"this_property": ["r²SCAN single point (12 atoms, 189 k-points, spin-polarised): 50 s on 8 vCPUs (Intel Xeon).", "NumPy and SciPy, dipolar sum over the spin density: 16 s on 8 vCPUs (Intel Xeon).", "r²SCAN single point with force-theorem magnetic anisotropy, continued from the converged state (12 atoms, 189 k-points, 1,512-point k-mesh for the non-self-consistent bands, spin-polarised): 7.8 min on 8 vCPUs (Intel Xeon).", "Together these used 71 vCPU-minutes."]}}